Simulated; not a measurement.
{"formula": "SrLa2S2F4", "space_group": "I4/mmm", "property": "phonon spectrum", "method": {"name": "harmonic phonons by finite displacements in r²SCAN", "program": "The DFT code for the forces and phonopy 4.13 for the interpolation, with our own scripts for the force constants and sums", "known_error": "In our tests of r²SCAN on insulators without moments, the highest optical frequency at Γ, without any longitudinal shift, was typically 1.3% from the measured one (91 crystals) and the entropy at 298 K 1.2% (62), with nine in ten within about 6 and 4%, but one soft polar mode was 30% too low."}, "notes": ["The force constants are from frozen waves at 10 distinct wavevectors, on a superlattice that is at least 11 Å across.", "The LO–TO splitting is from Born charges and ε∞ found by perturbation theory with r²SCAN.", "The optical frequencies at Γ are without the shift of the longitudinal modes.", "The sums over the modes are given whether or not the crystal survives to each temperature, and leave out anharmonicity and thermal expansion.", "An instability between the calculated wavevectors could be missed, as could a weak one to a uniform strain.", "The Debye temperature is that of a Debye spectrum with the same mean frequency, and can lie far from the usual one, which rests on the sound waves.", "The dispersion's lines are in the reciprocal axes of the conventional cell, and run from Γ up to the wave that doubles the primitive cell. At ζ = 0 the longitudinal modes have their shift for that direction.", "Wavevectors q are in the reciprocal axes of the conventional cell.", "The remaining notes are on the crystal's structure and ground state.", "The gap in r²SCAN is typically 20 to 30% too narrow, by our tests."], "values": {"has_imaginary_modes": false, "highest_frequency_cm-1": 394, "optical_frequencies_at_gamma_cm-1": [73, 73, 101, 101, 139, 162, 162, 166, 185, 185, 190, 190, 203, 207, 218, 218, 253, 273, 304, 304, 305, 305, 321, 380], "highest_longitudinal_frequency_at_gamma_cm-1": 393, "frequencies_at_zone_boundary_cm-1": {"q = (0, 0, 1)": [48, 48, 49, 49, 82, 86, 104, 104, 162, 162, 184, 187, 187, 189, 189, 207, 219, 219, 253, 273, 297, 305, 305, 305, 305, 378, 394], "q = (1/2, 1/2, 0)": [65, 89, 96, 97, 113, 121, 123, 131, 135, 175, 178, 188, 192, 212, 225, 227, 234, 236, 238, 252, 254, 276, 281, 283, 294, 334, 370], "q = (1/2, 0, 1/2)": [88, 89, 90, 104, 104, 114, 161, 169, 170, 180, 183, 187, 197, 201, 208, 209, 223, 230, 252, 279, 294, 295, 296, 300, 308, 313, 348]}, "dispersion_cm-1": {"(ζ, 0, 0)": {"ζ = 0": [0, 0, 0, 73, 73, 101, 104, 139, 162, 162, 166, 185, 186, 190, 203, 207, 218, 218, 253, 273, 293, 304, 305, 305, 321, 348, 380], "ζ = 1/2": [88, 89, 93, 98, 104, 117, 162, 169, 171, 173, 183, 196, 197, 198, 208, 209, 225, 226, 254, 277, 295, 295, 296, 300, 306, 313, 348], "ζ = 1": [48, 48, 49, 49, 82, 86, 104, 104, 162, 162, 184, 187, 187, 189, 189, 207, 219, 219, 253, 273, 297, 305, 305, 305, 305, 378, 394]}, "(ζ, ζ, 0)": {"ζ = 0": [0, 0, 0, 73, 73, 101, 104, 139, 162, 162, 166, 185, 186, 190, 203, 207, 218, 218, 253, 273, 293, 304, 305, 305, 321, 348, 380], "ζ = 1/4": [77, 82, 102, 107, 107, 130, 132, 134, 155, 158, 173, 185, 193, 202, 203, 205, 231, 239, 243, 274, 277, 279, 301, 303, 318, 320, 366], "ζ = 1/2": [65, 89, 96, 97, 113, 121, 123, 131, 135, 175, 178, 188, 192, 212, 225, 227, 234, 236, 238, 252, 254, 276, 281, 283, 294, 334, 370]}, "(0, 0, ζ)": {"ζ = 0": [0, 0, 0, 73, 73, 101, 101, 139, 162, 162, 169, 185, 185, 190, 190, 207, 218, 218, 253, 273, 297, 304, 304, 305, 305, 380, 393], "ζ = 1/2": [26, 26, 43, 66, 66, 103, 103, 120, 162, 162, 179, 186, 186, 189, 189, 207, 219, 219, 253, 273, 297, 305, 305, 305, 305, 379, 394], "ζ = 1": [48, 48, 49, 49, 82, 86, 104, 104, 162, 162, 184, 187, 187, 189, 189, 207, 219, 219, 253, 273, 297, 305, 305, 305, 305, 378, 394]}}, "density_of_states": {"bin_width_cm-1": 20, "percent_of_modes": [0, 0, 1, 3, 9, 7, 6, 5, 7, 12, 9, 6, 5, 5, 10, 7, 3, 1, 3, 0]}, "mean_frequency_cm-1": 203, "mean_frequency_by_element_cm-1": {"Sr": 152, "La": 122, "S": 225, "F": 246}, "debye_temperature_of_the_mean_frequency_K": 390, "widest_gap_cm-1": 0, "zero_point_energy_meV_per_atom": 37.8, "vibrational_free_energy_meV_per_atom": {"50 K": 37, "100 K": 35, "200 K": 20, "298 K": -5, "600 K": -125, "1000 K": -342}, "vibrational_entropy_J_per_K_mol_atoms": {"50 K": 2.1, "100 K": 8.3, "200 K": 20.2, "298 K": 29.0, "600 K": 45.6, "1000 K": 58.1}, "isochoric_heat_capacity_J_per_K_mol_atoms": {"50 K": 5.0, "100 K": 13.3, "200 K": 20.6, "298 K": 22.8, "600 K": 24.4, "1000 K": 24.7}, "isochoric_specific_heat_at_298_K_J_per_g_K": 0.406, "mean_on_site_force_constant_N_per_m": {"Sr": 138, "La": 142, "S": 101, "F": 74}, "rms_displacement_along_one_axis_at_298_K_Å": {"Sr": 0.078, "La": 0.075, "S": 0.083, "F": 0.105}, "rms_displacement_along_one_axis_at_0_K_Å": {"Sr": 0.039, "La": 0.034, "S": 0.051, "F": 0.064}, "rms_displacement_by_axis_at_298_K_Å": {"Sr": {"c": 0.082, "perpendicular to c": 0.076}, "La": {"c": 0.079, "perpendicular to c": 0.073}, "S": {"c": 0.083, "perpendicular to c": 0.083}, "F": {"c": 0.095, "perpendicular to c": 0.11}}}, "structure": {"cell": {"a": 4.062, "c": 19.747}, "sites": [["Sr", "2a", 0, 0, 0], ["La", "4e", 0, 0, 0.345], ["S", "4e", 0, 0, 0.1966], ["F", "8g", 0, 0.5, 0.0726]], "relaxed_in": "r²SCAN", "starting_structure": "a calculated one, made by putting other elements into a structure from the Materials Project or the Crystallography Open Database and relaxing it with the learned potential PET-OMat"}, "ground_state": {"method": "r²SCAN", "program": "dft", "energy_above_hull_meV_per_atom": 1, "magnetic_order": "none"}, "notes_on_the_results": {"notes": ["The zone's boundary is listed only where a wave doubles the cell. The softest mode there has 78% of its kinetic energy on La and 16% on S, and moves the atoms mostly perpendicular to c.", "The spectrum has no gap wider than 6 cm⁻¹."]}, "run_times": {"this_property": ["r²SCAN single point (9 atoms, 256 k-points): 11 s on 4 vCPUs (AMD EPYC).", "r²SCAN single point, 55 runs: from 11 s (9 atoms, 256 k-points) to 60 s (36 atoms, 64 k-points) on 16 vCPUs (AMD EPYC), summing to 31 min.", "r²SCAN DFPT permittivity and Born charges with their ground state (9 atoms, 100 k-points, further k-points of its own for the field's response): 11 s on 16 vCPUs (AMD EPYC).", "phonopy, phonon spectrum and thermal properties from given force constants (9 atoms): 3 s on 4 vCPUs (Intel Xeon).", "phonopy, phonon density of states from given force constants (9 atoms): 3 s on 4 vCPUs (Intel Xeon).", "phonopy, phonon dispersion from given force constants (9 atoms): 2 s on 4 vCPUs (Intel Xeon).", "Together these used 8.4 vCPU-hours."]}}